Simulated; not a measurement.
{"formula": "Cu2B2SeS3", "space_group": "C2", "property": "point defect", "of": {"defect": "Cu vacancy"}, "method": {"name": "HSE06 supercell at one k-point, with the atoms held where r²SCAN left them after a search in PBEsol, and corrected for its size", "program": "VASP 6.6.1, with our DFT code for the band gap and the permittivities, and pydefect 0.10.1 for the correction", "known_error": "This sort of defect wasn't checked systematically, but donors' levels deeper than 0.1 eV were 0.3 eV from measured ones on average, and anion vacancies' 0.5 eV."}, "notes": ["Charges from +1 to −1 were calculated, in a supercell of 64 atoms whose images lie 10.2 Å apart. There, at one mean-value k-point, away from Γ, VASP relaxed six defect structures with PBEsol, and then, with r²SCAN, the best at each charge that the defect held. A relaxation stops, often at its first step in the second functional, once it is predicted to gain under 4 meV more in the first or 8 meV in the second, and that gain is counted. One that runs out of steps may have up to 50 meV left. The size correction (after Kumagai and Oba) uses a static permittivity of 9.2 to 9.5 by axis.", "The remaining notes are on the crystal's structure and ground state.", "r²SCAN puts Cu's and Ag's filled d levels too high, so such a compound's gap is typically 0.6 to 1.1 eV too narrow, and can close."], "caution": "Some of these results are doubtful; see the notes after them.", "structure": {"cell": {"a": 10.436, "b": 5.014, "c": 5.116, "beta": 118.37}, "sites": [["Cu", "4c", 0.1335, 0, 0.8728], ["B", "4c", 0.1283, 0.5226, 0.3879], ["Se", "2a", 0, 0.3104, 0], ["S", "2b", 0, 0.7168, 0.5], ["S", "4c", 0.2499, 0.7674, 0.3059]], "relaxed_in": "r²SCAN", "starting_structure": "a calculated one from the Open Quantum Materials Database"}, "values": {"host_band_gap_eV": 2.57, "stable_charges": [0, -1], "transition_levels": [{"charges": "0/-1", "above_valence_band_eV": 0.09, "below_conduction_band_eV": 2.48, "kind": "shallow acceptor"}]}, "ground_state": {"method": "r²SCAN", "program": "our DFT code", "energy_above_hull_meV_per_atom": 21, "magnetic_order": "none"}, "notes_on_the_results": {"notes": ["VASP then ran HSE06 on two of the defect's structures and on the perfect cell, with the atoms held. Those are the states that were stable in r²SCAN or might become so, and the hybrid hasn't tested any other charge. The valence-band top is the perfect cell's highest level, moved by r²SCAN's step from its k-point to the true top, and the gap of 2.6 eV is HSE06's by our DFT code.", "As the Fermi level rises through the gap, the defect's charge goes from 0 to −1. (0/−1) is shallow: no deeper state of its hole was found, and a hydrogen-like model with a calculated band mass of 0.57 free-electron masses binds it by roughly 0.089 eV. No positive state was found to be stable in the gap.", "Counting from the valence-band top, the study from r²SCAN's energies, in the same gap, has (0/−1) shallow, about 0.089 eV from the valence-band top by a hydrogen-like model.", "At a charge of −1, its 3 nearest S (at first 2.25 to 2.28 Å away) move about 0.05 Å inwards, and its nearest Se (at first 2.38 Å away) moves about 0.15 Å inwards.", "In HSE06 some of the charge is in a band at a charge of 0, so that state is left out.", "These further numbers aren't settled. A state at a charge of 0 isn't counted, since some of the charge is in a band. If it is counted, then by HSE06's own states, at 0 and −1, (0/−1) lies 0.07 eV above the valence-band top. The energy of so spread a hole depends on the cell. At its one k-point, the perfect crystal's highest filled level lies 0.21 eV below the valence-band top, and the hole gains up to 0.14 eV by exchange with itself.", "A shallow level's depth isn't the hybrid's own, since the model takes its mass and permittivity from the study in r²SCAN. HSE06 often makes so wide a gap too narrow, by a few tenths of an eV or, in the widest, by over 2 eV, so levels may lie further from one edge or both than is given, and one just inside the true gap may be missed."]}, "run_times": {"this_property": ["Our DFT code, r²SCAN single point (8 atoms, 75 k-points): 9 s on 4 vCPUs (AMD EPYC).", "Our DFT code, HSE06 single point with band energies (8 atoms, 75 k-points, bands at 3 k-points): 45 s on 16 vCPUs (AMD EPYC).", "Our DFT code, r²SCAN single point with band energies (8 atoms, 180 k-points, bands at 4 k-points): 15 s on 4 vCPUs (AMD EPYC).", "Our DFT code, r²SCAN DFPT Γ-point phonons, permittivity and Born charges with their ground state (8 atoms, 128 k-points, further k-points of its own for the field's response): 28 s on 16 vCPUs (AMD EPYC).", "pydefect, finite-size charge corrections, 6 runs: 3 s each on 4 vCPUs (AMD EPYC), summing to 18 s.", "Its runs, timed or not, include those on the perfect crystal, and the semilocal search for the defect's structures."]}}